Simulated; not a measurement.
{"formula": "Li2Pt(OH)6", "space_group": "P-3", "property": "Seebeck coefficient against doping and temperature", "of": {"carriers": "electrons"}, "method": {"name": "Boltzmann equation at a constant relaxation time, on HSE06's bands with spin–orbit coupling, as our own script fitted them to its levels and r²SCAN's", "program": "The DFT code and BoltzTraP2 26.3.1", "known_error": "In our only tests with gaps over 1 eV in r²SCAN, on three oxides and TiCoSb, whose gaps reach 2.2 eV, it fell short of all 14 measured coefficients, typically by a third."}, "notes": ["BoltzTraP2 interpolated the bands from 211 k-points that symmetry leaves distinct, and misses further points near the edges by about 2 meV.", "Each mass is that of one parabolic band with as many electrons and the same conductivity or Seebeck coefficient.", "The values without an axis are for grains of all orientations side by side.", "While one sign of carrier conducts, the coefficient depends on how the relaxation time changes with energy, and not on its length. The second set of values has scattering in proportion to the density of states, which in doped crystals missed measurements by more, nearly always falling short, and sometimes had the wrong sign.", "Doping only moves the Fermi level in the static crystal's bands, which is crude at 10²¹ per cm³. Phonon drag and polarons are left out, and whether the crystal can be so doped or so heated isn't calculated.", "The remaining notes are on the crystal's structure and ground state.", "In our tests on compounds of Rh, Ir, Pd, Pt or Au with oxygen or a halogen, the gap in r²SCAN+rVV10 was typically 30 to 50% narrower than HSE06's, which may itself be too wide."], "caution": "Some of these results are doubtful; see the notes after them.", "values": {"net_doping_per_cm3": [1e+18, 1e+19, 1e+20, 1e+21], "seebeck_coefficient_microvolt_per_K": {"300 K": [-652, -454, -260, -92], "600 K": [-739, -541, -344, -160], "900 K": [-794, -595, -398, -208]}, "seebeck_coefficient_with_scattering_by_density_of_states_microvolt_per_K": {"300 K": [-596, -398, -208, -63], "600 K": [-687, -489, -293, -113], "900 K": [-738, -540, -343, -154]}, "seebeck_coefficient_by_axis_microvolt_per_K": {"a": {"300 K": [-648, -450, -256, -89], "600 K": [-738, -540, -343, -161], "900 K": [-796, -598, -401, -213]}, "c": {"300 K": [-656, -458, -264, -96], "600 K": [-740, -542, -345, -158], "900 K": [-790, -592, -394, -203]}}, "conductivity_over_relaxation_time_1e18_per_ohm_m_s": {"300 K": [0.021, 0.21, 2.1, 18], "600 K": [0.018, 0.18, 1.8, 16], "900 K": [0.015, 0.15, 1.5, 14]}, "conductivity_over_relaxation_time_by_axis_1e18_per_ohm_m_s": {"a": {"300 K": [0.018, 0.18, 1.7, 14], "600 K": [0.015, 0.15, 1.4, 13], "900 K": [0.013, 0.12, 1.2, 12]}, "c": {"300 K": [0.028, 0.28, 2.8, 25], "600 K": [0.024, 0.24, 2.4, 22], "900 K": [0.021, 0.21, 2.0, 19]}}, "fermi_level_above_the_conduction_band_bottom_eV": {"300 K": [-0.13, -0.07, -0.01, 0.09], "600 K": [-0.32, -0.2, -0.08, 0.06], "900 K": [-0.54, -0.36, -0.18, 0.02]}, "conductivity_mass_in_electron_masses": {"300 K": [1.3, 1.3, 1.4, 1.6], "600 K": [1.6, 1.6, 1.6, 1.8], "900 K": [1.9, 1.9, 1.9, 2.0]}, "seebeck_mass_in_electron_masses": {"300 K": [3.4, 3.4, 3.4, 3.3], "600 K": [3.3, 3.4, 3.4, 3.3], "900 K": [3.4, 3.4, 3.4, 3.4]}, "highest_power_factor_over_relaxation_time_1e10_W_per_m_K2_s": {"300 K": 18, "600 K": 41, "900 K": 61}, "doping_at_that_power_factor_per_cm3": {"300 K": 4e+20, "600 K": 1e+21, "900 K": 1e+21}, "seebeck_coefficient_at_that_power_factor_microvolt_per_K": {"300 K": -156, "600 K": -160, "900 K": -208}, "gap_of_these_bands_eV": 4.52}, "structure": {"cell": {"a": 5.315, "c": 4.45}, "sites": [["Li", "2d", "1/3", "2/3", 0.0447], ["Pt", "1a", 0, 0, 0], ["O", "6g", -0.0073, 0.3168, 0.2423], ["H", "6g", 0.138, 0.7743, 0.5879]], "relaxed_in": "r²SCAN+rVV10", "starting_structure": "a calculated one from the Materials Project"}, "ground_state": {"method": "r²SCAN+rVV10", "program": "dft", "energy_above_hull_meV_per_atom": 0, "magnetic_order": "none"}, "notes_on_the_results": {"notes": ["The bands are r²SCAN's, corrected by a fit to HSE06's own levels at 62 k-points. Near the edges the fit misses a point that is left out of it by about 1 meV, on average.", "The bands have a gap of 4.52 eV, against a gap of 3.07 eV in r²SCAN with spin–orbit coupling.", "Within 0.3 eV of their bottom, the conduction bands have minima at L (3 valleys). Valleys with a barrier of under 15 meV between them count as one.", "The highest power factor is sought among the dopings of 10¹⁷ to 10²¹ per cm³ that give the coefficient the carriers' own sign, and leave the Fermi level within 0.5 eV of the gap. At 600 and 900 K it is still rising at one of those limits."]}, "run_times": {"this_property": ["r²SCAN single point, 2 runs (15 atoms): 7 s (96 k-points) and 12 s (384 k-points) on 4 vCPUs (AMD EPYC).", "r²SCAN single point with band energies, 3 runs (15 atoms, 96 k-points): from 8 s (bands at 64 k-points) to 16 s (bands at 116 k-points) on 4 vCPUs (AMD EPYC), summing to 32 s.", "r²SCAN+SOC single point with band energies, 4 runs (15 atoms, 96 k-points): from 5 s (bands at 14 k-points) to 13 s (bands at 177 k-points) on 16 vCPUs (AMD EPYC), summing to 31 s.", "Gaussian-process model of a hybrid's correction to the bands, 3 runs: 1 to 2 s each on 4 vCPUs (Intel Xeon), summing to 4 s.", "HSE06+SOC single point with band energies, 2 runs (15 atoms, 48 k-points, light settings): 54 s (bands at 28 k-points) and 60 s (bands at 20 k-points) on 16 vCPUs (AMD EPYC).", "BoltzTraP2, band interpolation and Boltzmann transport (15 atoms, 5 bands, 211 irreducible k-points): 5 s on 4 vCPUs (Intel Xeon).", "BoltzTraP2, band interpolation and search for valleys (15 atoms, 5 bands, 211 irreducible k-points): 3 s on 4 vCPUs (Intel Xeon).", "Together these used 43 vCPU-minutes."]}}